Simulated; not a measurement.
{"formula": "PdSi3As2", "space_group": "P1", "property": "optical response and colour of a metal", "method": {"name": "r²SCAN", "program": "dft", "known_error": "In our tests on 21 metals, its reflectance near 633 nm missed the measured one by 4 percentage points in the median, but by 19 to 28 in copper, TiN and AuAl₂, and in an earlier test by 38 in VN."}, "notes": ["The spectrum is that of independent particles, without local fields or spin–orbit coupling. The free electrons' damping isn't calculated, but taken as 0.1 eV. The transitions between bands are smeared by 0.1 eV, and their lifetimes, which would smooth peaks and dips, are left out.", "A reflectance is a flat surface's at normal incidence, and the colour is that of its mirror reflection in daylight. They and ε are means over polarisations. The film is free-standing and has that mean ε, and the sunlight is AM1.5G. The sphere is far smaller than the wavelength, and a value for a range is a mean over photon energy."], "caution": "The crystal's structure or ground state is in some doubt; see the notes after the results.", "structure": {"cell": {"a": 4.964, "b": 5.722, "c": 8.325, "alpha": 92.17, "beta": 92.98, "gamma": 108.15}, "sites": [["Pd", "1a", 0, 0, 0], ["Pd", "1a", 0.1392, 0.2733, 0.4272], ["Si", "1a", 0.1948, 0.7444, 0.8359], ["Si", "1a", 0.3212, 0.0421, 0.2353], ["Si", "1a", 0.4836, 0.3093, 0.6577], ["Si", "1a", 0.7283, 0.6173, 0.1024], ["Si", "1a", 0.8077, 0.247, 0.1874], ["Si", "1a", 0.8165, 0.8994, 0.5007], ["As", "1a", 0.3376, 0.4094, 0.914], ["As", "1a", 0.4367, 0.6793, 0.3136], ["As", "1a", 0.6417, 0.9888, 0.7513], ["As", "1a", 0.9396, 0.5597, 0.5933]], "relaxed_in": "r²SCAN", "starting_structure": "a calculated one from the Alexandria database"}, "values": {"unscreened_plasma_energy_of_free_electrons_eV": null, "polarisation_of_plasmon_and_onset": "none, as they are those of the mean ε", "lowest_plasmon_eV": null, "interband_onset_eV": 0.44, "reflectance_percent": {"450 nm": 50, "550 nm": 51, "633 nm": 50, "650 nm": 50}, "permittivity_at_633_nm": {"ε1": 18, "ε2": 21}, "interband_ε2": {"0.5 eV": 2.0, "0.75 eV": 6.2, "1 eV": 14, "1.25 eV": 16, "1.5 eV": 17, "2 eV": 21, "3 eV": 18, "5 eV": 13}, "colour_CIELAB": {"L*": 76, "a*": -1, "b*": 0, "C*": 1}, "sunlight_absorbed_by_an_opaque_piece_percent": 50, "daylight_through_a_10_nm_film_percent": 18, "width_of_hyperbolic_range_eV": 0.0, "absorption_of_a_small_sphere_in_water_um2_per_um3": {"400 to 700 nm": 8.9, "700 to 1350 nm": 2.3}, "mean_interband_ε2_from_800_to_2500_nm": 12}, "ground_state": {"method": "r²SCAN", "program": "dft", "energy_above_hull_meV_per_atom": 83, "magnetic_order": "none"}, "notes_on_the_results": {"notes": ["In this method it is a semimetal, whose few free carriers depend on how the Fermi level is smeared. Their plasma energy comes out about 0.5 eV (0.6 at 37° from c, 0.6 at 33° from a and 0.3 at 50° from b), which is too rough to count as a value, and the plasmon gets none either.", "Up to 8 eV, the mean ε₂ of the transitions between bands has a local peak of 23 at 2.5 eV. It first reaches 1 at 0.44 eV.", "At 633 nm, depending on the polarisation, the reflectance runs from 47 to 53%, a contrast of 6 points.", "The absorption of a small sphere of it in water has no strong, clear peak between 0.5 and 5 eV, but rises to 40 μm² per μm³ by 5 eV. The sphere's plasmon needs ε₁ near −3.5 and a small ε₂.", "From 3.96 eV to 4.87 eV, ε₁ is negative for one polarisation and positive for another. But to count as hyperbolic it has to be larger in size than ε₂ in both, and no such range is 0.05 eV wide. Within that stretch it comes nearest at 4.66 eV, where ε is −1.5 + 14i at 28° from b and 1.4 + 13i at 49° from c.", "The remaining notes are on the crystal's structure and ground state.", "The ground state's bands, in r²SCAN, touch or overlap only slightly, and that functional can close a real gap."]}, "run_times": {"this_property": ["r²SCAN single point with independent-particle optics (12 atoms, 315 k-points, 137 bands, k·p interpolation between the k-points): 99 s on 16 vCPUs (AMD EPYC)."]}}